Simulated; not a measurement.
{"property": "capture of carriers at a defect's level", "host": "wurtzite ZnO", "formula": "ZnO", "space_group": "P6_3mc", "defect": "S on a site of O next to a vacancy of Zn", "symbol": "S_O–v_Zn", "level": "(+1/0)", "method": "Every value is calculated by DFT, and not measured, in our plane-wave PAW DFT code. Each is under its method's name: the screened hybrid HSE06; DD-r²SCAN, which is r²SCAN with a share of 1/ε∞ = 0.229 of unscreened exact exchange; the middle-range hybrid HISS; or plain r²SCAN, whose gap is too narrow. The cell has 140 sites, on r²SCAN's lattice, with one mean-value k-point and smooth cutoffs centred on 510 eV (HSE06 and HISS) and 540 eV (DD-r²SCAN and r²SCAN). Each charge's start came from a search of many sites, shapes and spins in r²SCAN and HSE06, on an earlier build. HSE06 relaxed those starts. To find two states that a downhill path joins, one charge's structure is then given the other charge and relaxed. Each method relaxed both states at those spins, and followed each along the line through the minima, with closed shells kept unpolarised. Lower electronic states were searched for at both minima's structures, and not at the other points. The points take a looser SCF tolerance than the default, which moved a test's energy by under 0.2 meV. Where the carrier leaves its orbital on the defect, the difference of the two curves is extended as a straight line. Levels have Kumagai and Oba's correction (Phys. Rev. B 89, 195205), and count from that method's own band edges. The ions beyond the cell are added, as a second vibration that a point charge displaces, to the relaxation energies, Huang–Rhys factors, light, barriers and cross-sections. Cross-sections follow Alkauskas, Yan and Van de Walle (Phys. Rev. B 90, 075202), on each method's anharmonic curves. All take HSE06's electron–phonon coupling with the bands within 26 meV of the edge, uncorrected for the cell's charge, and a point charge's Sommerfeld factor at HSE06's harmonic mean mass. That analysis is by our own code. There is no spin–orbit coupling, dispersion term, vibrational entropy or narrowing of the gap by vibrations.", "lab_check": {"result": "This kind missed most of the marks that were set before it was compared with measurements. Only its levels passed. The figures are HSE06's, mostly for Si, Ge and GaN, and no gate oxide or silicon nitride was checked.", "levels": "Passed in HSE06 and DD-r²SCAN, and missed in the other two. 55 of 57 were found, and missed by 0.13 eV on average (10% of the gap), and by up to 0.67. DD-r²SCAN's missed by 0.13, HISS's by 0.18 and r²SCAN's by 0.28. Differences within a host missed by 0.14 eV, which is 90% of their mean size, though those over 0.2 eV had the right sign in 93% of pairs. The only three in oxides (Ga₂O₃ and ZnO) were all about 0.4 eV too shallow (34 to 71% of their depth). HSE06's gaps of GaN and AlN are 8% too narrow, and the other hybrids' 5 to 16% too wide. Oxides' gaps may be further off.", "relaxation_energies": "Missed. 20 were too large by 0.17 eV on average (53% of the measured mean), as an offset and not a factor, and the other hybrids' were larger still. In GaN about 0.07 eV of that comes from how the measured ones are defined. Changes within a host were good to 28%, and those over 0.1 eV had the right sign in 96% of pairs. Ten phonon energies were 37% too low, largely as they leave out the ions beyond the cell.", "light": "Missed. All 16 energies were too low, by 0.45 eV on average (17%; DD-r²SCAN's missed by 12% and HISS's by 11%) and by up to 1.3 in ZnO, though changes over 0.2 eV within a host all had the right sign. Ten widths in GaN were within 11% on average, but their order was unreliable.", "cross_sections": "Missed badly. 30 of 44 got a value. The 16 that release under three times their relaxation energy were off by a median factor of 10, and by up to 10⁵. The other 14 were off by a median factor of about 6,000, and by up to 10¹⁰ or more, nearly all too low, as were all 7 at attractive centres.", "barriers": "Missed. The cross-sections' own had a value for only 11, which missed by 0.02 eV on average, or as much as their size. Of the 16 classical barriers on the curves, 8 were under 0.1 eV, and the rest were 0.12 to 2.3 eV. So a high barrier or a small cross-section here doesn't show that the real capture is slow."}, "known_error": "A random sample, of 69 levels of 25 defects, was repeated in HSE06 in a cell about twice as large, at one k-point. In gaps over 2 eV the levels moved by 0.3% of the gap on average, the relaxation energies by 1.5% of their mean and the barriers by 5% of theirs. In narrower gaps those were 1.3%, 7% and 27%, the last mostly in a few cases. Cross-sections typically moved under twofold, but at worst by over 10⁵ (in Ge). By the later, fuller set of those repeats, about one in nine distances between the minima, and one in seven Huang–Rhys factors, moved by 10% or more. Searching 26 crossings in all coordinates changed their barriers by about 20% of their mean, and lowered 5 by over 0.1 eV. In a small cell, VASP's HSE06 repeated 172 sums of the two relaxation energies to 0.3% of their mean in the wider gaps, and to 0.5% in the narrower. In one more it ended in another electronic state, and was 55% higher. A barrier that rests on an extended curve is rough. Searching 61 defects again, with three times the random moves, found a lower state at 7 of their 183 stable charges (4%).", "definitions": "Q is the mass-weighted distance along the straight line from the higher charge's minimum (x = 0) to the lower's (x = 1). A charge's relaxation energy is its energy at the other's structure above its own minimum. Its phonon energy is from the cell's curvature along Q about that minimum, and its Huang–Rhys factor counts the phonons in its relaxation. A barrier on the curves is the least classical energy at which the two states meet, with the carrier at its band's edge. Tunnelling or a crossing off the line can make a real activation energy far lower, and a repulsive centre's field adds to it. Marcus's is (released − λ)²/4λ, for the mean relaxation energy λ, where the two are within twofold. A capture is inverted if it releases more than the final charge's relaxation energy. Light's energies are vertical ones, between the level and that band's edge. They're given where they lie in the gap and both charges keep the carrier on the defect, and don't show that it glows. A width is at half height, for a Gaussian. It takes one vibration along the line for all those in the cell, and so is narrower than they would give wherever soft and stiff ones both take part. A cross-section is for direct capture by many phonons alone, into one final structure, and is the coefficient over √(3kT/m), with the density-of-states mass. It leaves out capture through excited or hydrogen-like states, other vibrations, Auger capture and light, so a real one can be far larger. The carrier is taken to be in its band, though many oxides trap holes by themselves. A host's atom between the sites, with an empty site beside it, has sometimes just swung aside by about 1 Å, with its bonds whole. A small v is a vacancy.", "notes_with_values_in_HSE06_unless_they_name_another_method": ["Some of these results are doubtful; see the notes after them."], "band_gap_eV": {"HSE06": 2.54, "DD-r²SCAN": 3.35, "HISS": 3.46, "r²SCAN": 1.26}, "level_above_valence_band_eV": {"HSE06": 1.09, "DD-r²SCAN": 1.49, "HISS": 1.5, "r²SCAN": 0.27}, "distance_between_the_minima_u½Å": {"HSE06": 3.39, "DD-r²SCAN": 3.55, "HISS": 3.71, "r²SCAN": 2.66}, "longest_move_of_an_atom_Å": {"HSE06": 0.3, "DD-r²SCAN": 0.32, "HISS": 0.33, "r²SCAN": 0.22}, "part_of_each_relaxation_energy_from_ions_beyond_the_cell_eV": 0.21, "states": [{"charge": 1, "net_spin_μB": 1, "structure_in_HSE06": "One S lies 0.82 Å from a 4-fold site of Zn, with 1 O at 1.65 Å and 1 Zn at 2.47 Å. A 4-fold site of O is empty, 1.33 Å from the S.", "relaxation_is_a_rough_one_from_an_extended_curve_in": "r²SCAN", "relaxation_energy_eV": {"HSE06": 0.82, "DD-r²SCAN": 0.89, "HISS": 1.04, "r²SCAN": 0.49}, "phonon_energy_meV": {"HSE06": 25, "DD-r²SCAN": 25, "HISS": 26, "r²SCAN": 19}, "Huang_Rhys_factor": {"HSE06": 27.0, "DD-r²SCAN": 30.0, "HISS": 35.0, "r²SCAN": 18.0}}, {"charge": 0, "net_spin_μB": 0, "structure_in_HSE06": "One S lies between the sites, with 1 O at 1.72 Å and 2 Zn at 2.38 Å. A 4-fold site of Zn is empty, 1.03 Å from the S. A 4-fold site of O is empty, 1.10 Å from the S. The two empty sites are 1.97 Å apart.", "relaxation_energy_eV": {"HSE06": 1.28, "DD-r²SCAN": 1.39, "HISS": 1.54, "r²SCAN": 0.71}, "phonon_energy_meV": {"HSE06": 29, "DD-r²SCAN": 29, "HISS": 30, "r²SCAN": 24}, "Huang_Rhys_factor": {"HSE06": 41.0, "DD-r²SCAN": 44.0, "HISS": 47.0, "r²SCAN": 24.0}}], "electron_capture": {"reaction": "S_O–v_Zn(+1) + e⁻ → S_O–v_Zn(0)", "centre": "attractive", "energy_released_eV": {"HSE06": 1.45, "DD-r²SCAN": 1.86, "HISS": 1.96, "r²SCAN": 0.99}, "barrier_rests_on_an_extended_curve_in": "HSE06 and DD-r²SCAN", "barrier_on_the_curves_eV": {"HSE06": 0.0, "DD-r²SCAN": 0.03, "HISS": 0.02, "r²SCAN": 0.02}, "Marcus's_barrier_eV": {"HSE06": 0.04, "DD-r²SCAN": 0.11, "HISS": 0.09, "r²SCAN": 0.06}, "emitted_light_eV": {"HSE06": 0.17, "DD-r²SCAN": 0.46, "HISS": 0.42, "r²SCAN": 0.28}, "absorbed_light_that_frees_the_carrier_eV": {"HSE06": 2.27, "DD-r²SCAN": 2.75, "HISS": 3.01}, "doubts_on_the_cross_section": "The coupling along the line is very weak, as it is where symmetry forbids it, so other vibrations, or a band just past the edge, may carry the capture. An attractive centre often captures much faster through its hydrogen-like states.", "direct_multiphonon_cross_section_at_300_K_cm²": {"HSE06": 9.1e-16, "DD-r²SCAN": 4.2e-16, "HISS": 5.7e-16, "r²SCAN": 5.1e-16}, "its_range_among_the_hybrids_in_decades": 0.3, "in_HSE06": {"coupling_eV_per_u½Å": 0.0033, "coupling_taken_at": "S_O–v_Zn(0)", "Sommerfeld_factor_at_300_K": 8.9, "coefficient_at_300_K_cm³_per_s": 2.1e-08, "cross_section_cm²": {"150 K": 2e-15, "450 K": 5.5e-16}, "its_activation_energy_near_300_K_eV": -0.03}}, "hole_capture": {"reaction": "S_O–v_Zn(0) + h⁺ → S_O–v_Zn(+1)", "centre": "neutral", "energy_released_eV": {"HSE06": 1.09, "DD-r²SCAN": 1.49, "HISS": 1.5, "r²SCAN": 0.27}, "barrier_rests_on_an_extended_curve_in": "DD-r²SCAN, HISS and r²SCAN", "barrier_on_the_curves_eV": {"HSE06": 0.05, "r²SCAN": 0.03}, "Marcus's_barrier_eV": {"HSE06": 0.0, "DD-r²SCAN": 0.03, "HISS": 0.01, "r²SCAN": 0.05}, "emitted_light_eV": {"HSE06": 0.27, "DD-r²SCAN": 0.6, "HISS": 0.46}, "its_width_at_0_K_eV": {"DD-r²SCAN": 0.35}, "absorbed_light_that_frees_the_carrier_eV": {"HSE06": 2.37, "DD-r²SCAN": 2.88, "HISS": 3.04, "r²SCAN": 0.98}, "doubts_on_the_cross_section": "With the coupling at S_O–v_Zn(0) instead, HSE06 gives 2.1e-16 cm².", "direct_multiphonon_cross_section_at_300_K_cm²": {"HSE06": 1.2e-14, "DD-r²SCAN": 3.8e-16, "HISS": 3.4e-15, "r²SCAN": 7.6e-15}, "its_range_among_the_hybrids_in_decades": 1.5, "in_HSE06": {"coupling_eV_per_u½Å": 0.029, "coupling_taken_at": "S_O–v_Zn(+1)", "Sommerfeld_factor_at_300_K": 1.0, "coefficient_at_300_K_cm³_per_s": 1.1e-07, "cross_section_cm²": {"150 K": 1.4e-14, "450 K": 1.2e-14}, "its_activation_energy_near_300_K_eV": 0.0}}, "agreement_between_methods": {"the_level_lies": {"in the gap's lower half": "HSE06, DD-r²SCAN, HISS and r²SCAN"}, "the_lower_barrier_on_the_curves_is": {"neither, within 0.05 eV or both too high": "HSE06 and r²SCAN", "the electron's": "DD-r²SCAN and HISS"}, "the_electron's_capture_is": {"inverted": "HSE06, DD-r²SCAN, HISS and r²SCAN"}, "the_hole's_capture_is": {"inverted": "HSE06, DD-r²SCAN and HISS", "not inverted": "r²SCAN"}, "range_of_λ_among_the_hybrids_as_percent_of_its_mean": 21}, "atoms_in_HSE06": {"orbital_that_takes_the_carrier": "By Löwdin's projections at x = 0.5 and one k-point, which can make like atoms differ, it has 39% on S1 (mostly p), 31% on O2 (mostly p) and 6% on O1 (mostly p), and 2% on the half of the atoms that is furthest from the defect.", "bonds_and_near_distances_that_change_most_Å_from_+1_to_0": ["S1–O2 2.38 → 2.93", "Zn2–S1 2.791 → 2.376", "Zn1–S1 2.475 → 2.375", "Zn6–O2 1.967 → 1.877", "Zn5–O2 1.966 → 1.890", "O1–S1 1.650 → 1.722", "O2–Zn4 1.953 → 1.883"], "columns": "atom | place at x = 0, in Å from the defect's middle | move to x = 1, in Å | moments at x = 0 and 1, in μB | Bader charges likewise", "nearest_atoms": ["S1 | 0.08 -0.54 0.38 | -0.16 0.24 -0.06 | 0.43 0.00 | 0.41 0.01", "O1 | -0.01 -1.09 1.94 | -0.07 0.09 -0.04 | 0.06 0.00 | -1.24 -1.19", "Zn1 | 1.64 1.38 0.38 | -0.05 0.01 0.01 | 0.01 0.00 | 1.21 1.20", "Zn2 | -1.86 1.47 0.36 | 0.12 -0.08 0.03 | 0.06 0.00 | 1.25 1.20", "O2 | 1.58 -2.22 -0.37 | 0.21 -0.21 -0.06 | 0.31 0.00 | -1.12 -1.29", "Zn3 | -0.08 0.51 -2.88 | 0.01 -0.04 0.06 | 0.00 0.00 | 1.27 1.27", "O3 | -1.92 -2.42 -0.43 | -0.03 -0.01 0.00 | 0.01 0.00 | -1.29 -1.29", "Zn4 | 3.20 -1.31 0.23 | -0.02 -0.02 -0.02 | 0.01 0.00 | 1.31 1.30", "Zn5 | 1.52 -2.25 -2.33 | 0.02 -0.04 0.03 | 0.01 0.00 | 1.32 1.31", "Zn6 | 1.48 -4.10 0.23 | 0.05 -0.08 -0.01 | 0.02 0.00 | 1.32 1.30"]}, "curves_in_HSE06": {"columns": "x | Q in u½Å | the cell's energy in eV above its own minimum, of S_O–v_Zn(+1) | of S_O–v_Zn(0). Brackets mark a point that the curve leaves out, as one charge's electrons are changing their state there or before it, and a dash one that wasn't obtained.", "points": ["-2.19 | -7.43 | 6.439 | –", "-1.19 | -4.03 | 0.764 | –", "-0.77 | -2.61 | 0.605 | (2.664)", "-0.43 | -1.45 | 0.178 | (2.086)", "0.00 | 0.00 | 0.000 | 1.075", "0.25 | 0.85 | 0.049 | 0.605", "0.50 | 1.69 | 0.182 | 0.270", "0.75 | 2.54 | 0.376 | 0.068", "1.00 | 3.39 | 0.610 | 0.000", "1.36 | 4.60 | 1.037 | 0.153", "1.70 | 5.77 | (1.665) | 0.634", "2.01 | 6.82 | – | 1.450", "2.30 | 7.79 | – | 2.666"]}, "host_crystal": {"primitive_cell_Å": ["3.2354 0.0000 0.0000", "-1.6177 2.8020 0.0000", "0.0000 0.0000 5.2115"], "supercell_matrix": [[2, 4, -1], [1, -3, -1], [-4, -3, -1]], "nearest_image_Å": 12.4, "means_over_directions_in_r²SCAN": {"optical_permittivity": 4.36, "static_permittivity": 9.08, "mean_longitudinal_optical_phonon_meV": 70}, "masses_of_one_band_and_valley_in_HSE06": {"electron": {"density_of_states": 0.25, "harmonic_mean": 0.25}, "hole": {"density_of_states": 1.7, "harmonic_mean": 0.7}}}, "notes_on_the_results": {"notes_with_values_in_HSE06_unless_they_name_another_method": ["In S_O–v_Zn(+1) an atom has taken another's site.", "In S_O–v_Zn(0), S has left its site.", "In HSE06 the carrier moves to other atoms on the way to the valence band, and the curves follow it. Its first orbital might give a lower barrier."]}, "run_times": ["HSE06 relaxation and search for lower electronic states in our DFT code, 3 runs (139 atoms): 21 to 34 s each on one H100.", "HSE06 in our DFT code: both charges' relaxations, the points of both curves, and the searches for lower electronic states (139 atoms): 178 s on one H100.", "HSE06 relaxation of the perfect supercell, and band edges in the primitive cell, in our DFT code (140 atoms): 13 s on one H200.", "HSE06 electron–phonon couplings with the band edges in our DFT code (139 atoms): 103 s on one H100.", "DD-r²SCAN in our DFT code: both charges' relaxations, the points of both curves, and the searches for lower electronic states (139 atoms): 196 s on one H100.", "DD-r²SCAN relaxation of the perfect supercell, and band edges in the primitive cell, in our DFT code (140 atoms): 17 s on one H200.", "HISS in our DFT code: both charges' relaxations, the points of both curves, and the searches for lower electronic states (139 atoms): 214 s on one H100.", "HISS relaxation of the perfect supercell, and band edges in the primitive cell, in our DFT code (140 atoms): 26 s on one H200.", "r²SCAN in our DFT code: both charges' relaxations, the points of both curves, and the searches for lower electronic states (139 atoms): 621 s on 32 vCPUs (Intel Xeon 6975P-C).", "r²SCAN relaxation of the perfect supercell, and band edges in the primitive cell, in our DFT code (140 atoms): 12 s on 32 vCPUs (AMD EPYC)."]}